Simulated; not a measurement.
{"formula": "ZnBr2", "space_group": "I4_1/acd", "property": "relaxed structure and formation energy", "method": {"name": "r²SCAN+rVV10", "program": "dft", "known_error": "On compounds with a large volume per atom in our tests, it missed measured formation enthalpies by 0.06 eV per atom and volumes by 1.7% on average. Its competing phases and elements may have used any of our builds. Put on one zero, their energies agreed within 0.13 meV per atom in nine of ten, but about one magnetic run in fifty ended in another state."}, "notes": ["The hull is built from a list of measured and predicted phases of these elements, in the same method. Most of those were relaxed by a learned potential and then loosely by DFT, which in a few left the potential's cell as it was.", "A label such as Br1 counts that element's sites, in the structure's order.", "The formation energy is relative to hcp Zn and solid Br₂.", "The list of phases keeps few compounds that are far from stable, so others may well be bound, and the lowest mixture would then be lower.", "The gap of a halide in r²SCAN+rVV10 is typically 25 to 35% too narrow, by our tests."], "structure": {"origin_choice": 2, "cell": {"a": 11.204, "c": 21.837}, "sites": [["Zn", "32g", 0.1159, 0.1244, 0.3128], ["Br", "16d", 0, 0.25, 0.0042], ["Br", "16e", 0.2429, 0, 0.25], ["Br", "32g", 0.0082, -0.0015, 0.8755]], "relaxed_in": "r²SCAN+rVV10", "before_relaxation": {"source": "a measured one from the Crystallography Open Database", "space_group": "I4_1/acd", "origin_choice": 2, "cell": {"a": 11.389, "c": 21.773}, "sites": [["Zn", "32g", 0.1112, 0.1243, 0.3123], ["Br", "16d", 0, 0.25, 0.0043], ["Br", "16e", 0.2366, 0, 0.25], ["Br", "32g", 0.0135, 0.0028, 0.8754]]}}, "values": {"formation_energy_eV_per_atom": -1.011, "energy_above_hull_meV_per_atom": 0, "cohesive_energy_eV_per_atom": 2.56, "band_gap_eV": 3.74, "gap_is_direct": true, "least_direct_gap_eV": 3.74, "density_g_per_cm3": 4.36, "volume_Å3_per_atom": 28.56, "magnetic_order": "none", "dimensions_of_bonding": 3, "is_polar": false, "nearest_neighbours_Å": {"Zn–Br": 2.41}, "neighbours": {"Zn": "4 Br (2 at 2.41 and 2 at 2.42 Å) [ZnBr₄ tetrahedron, angles 105 to 112°]", "Br1": "2 Zn at 2.41 Å (105° apart)", "Br2": "2 Zn at 2.42 Å (108° apart)", "Br3": "2 Zn at 2.41 and 2.42 Å (105° apart)"}, "shortest_distances_of_other_pairs_Å": {"Zn–Zn": 3.83}, "lowest_mixture_of_other_formulas": [{"formula": "Br2", "share_of_atoms": 0.667}, {"formula": "Zn", "share_of_atoms": 0.333}], "energy_above_that_mixture_meV_per_atom": -1011}, "measured": ["Measured at an unlisted temperature: a = 11.389 Å and c = 21.773 Å (Zeitschrift für Kristallographie 166, 189, 1984; COD 8104393). The relaxed volume is 2.9% smaller. In the measured cell, the relaxed fractional coordinates put every atom within 0.08 Å of its measured place.", "Measured: cohesive energy 162.6 kcal/mol, or 2.35 eV per atom.", "Measured: cohesive energy 159.6 kcal/mol (298 K).", "Measured: cohesive energy 162.6 kcal/mol.", "Measured: density 4201 kg/m³ (298 K).", "Measured: density 4.22 g/cm³.", "Measured: formation enthalpy -328 kJ/mol, or -1.13 eV/atom (298 K).", "Measured: formation enthalpy -328.65 kJ/mol (298.15 K).", "Measured: volume 29.42 Å³/atom (diffraction)."], "notes_on_the_results": {"notes": ["DFT reaches this structure both by itself and after a learned potential has taken the relaxation's first steps. No distortion of lower symmetry was looked for, except any that an order of spins or orbitals brings, so the crystal may be unstable against one.", "Through its 4 Br, Zn shares corners with 4 Zn (Zn–Br–Zn 105 to 108°).", "Another structure of this formula, one built by analogy with a form of ZnCl₂, in space group P4_2/nmc, lies 1 meV per atom below the crystal, which counts as a tie, and its volume is about 2% smaller.", "The relaxed crystal is itself among the listed phases, one from the Materials Project, and the Materials Project or the COD lists a sample in its space group.", "No moments survive from a start with parallel spins.", "The band gap is direct, at Γ."]}, "run_times": {"relaxation_and_ground_state": ["The learned potential PET-MAD, first guess at the structure, which DFT may not use (48 atoms): 23 s on 4 vCPUs (AMD EPYC).", "r²SCAN+rVV10 single point, 3 runs (48 atoms): from 15 s (32 k-points) to 20 s (2×2×2 k-mesh, spin-polarised) on 16 vCPUs, summing to 51 s.", "r²SCAN+rVV10 relaxation, 2 runs (48 atoms): 11 s (9 k-points, 3 steps) and 24 s (2×2×2 k-mesh, 6 steps) on 16 vCPUs.", "r²SCAN+rVV10 single point with band energies, 2 runs (48 atoms, 2×2×2 k-mesh): 13 s (bands at 3 k-points) and 25 s (bands at 20 k-points) on 16 vCPUs.", "Together these used 35 vCPU-minutes."]}}